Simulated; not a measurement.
{"formula": "CuGa2GeO6", "space_group": "P1", "property": "band gap and magnetic moments under pressure", "method": {"name": "r²SCAN, from cells of slightly less and more volume with the shape and atoms relaxed, at 0 K", "program": "dft", "known_error": "In our tests of r²SCAN on nine mostly stiff crystals without moments, the gap's dE/d ln V was on average 1.0 eV from the measured one and its dE/dP 7 meV per GPa, though a soft crystal's error per GPa can be many times that, and those tests say nothing of a magnet's slopes."}, "notes": ["The remaining notes are on the crystal's structure and ground state.", "r²SCAN can choose the wrong magnetic order, or give one to a crystal that really has none."], "caution": "The crystal's structure or ground state is in some doubt; see the notes after the results.", "values": {"gap_slope_with_pressure_meV_per_GPa": -29.8, "gap_slope_with_log_volume_eV": 5.5, "least_direct_gap_slope_with_log_volume_eV": 5.35, "log_moment_slope_with_log_volume": 0.14, "hydrostatic_bulk_modulus_GPa": 184}, "structure": {"cell": {"a": 4.879, "b": 5.022, "c": 5.213, "alpha": 63.63, "beta": 89.81, "gamma": 61.82}, "sites": [["Cu", "1a", 0, 0, 0], ["Ga", "1a", 0.2104, 0.5685, 0.629], ["Ga", "1a", 0.732, 0.5448, 0.1474], ["Ge", "1a", 0.5086, 0.9803, 0.5286], ["O", "1a", 0.1252, 0.0884, 0.3163], ["O", "1a", 0.3, 0.1045, 0.8032], ["O", "1a", 0.4506, 0.4206, 0.3499], ["O", "1a", 0.5753, 0.5333, 0.8003], ["O", "1a", 0.7937, 0.7896, 0.3211], ["O", "1a", 0.906, 0.7778, 0.8173]], "relaxed_in": "r²SCAN", "starting_structure": "a calculated one from the Alexandria database"}, "ground_state": {"method": "r²SCAN", "program": "dft", "energy_above_hull_meV_per_atom": 63, "band_gap_eV": 1.03, "magnetic_order": "ferromagnetic", "kind_of_order_is_decided_in_this_method": false}, "notes_on_the_results": {"notes": ["With 2% less and more volume (steps of 0.02 in ln V), and the shape and atoms relaxed, in the same magnetic order, the pressure changes by +4.04 and −3.34 GPa, which is a bulk modulus of 184 GPa. Each 1% of volume changes a by 0.14%, b by 0.34% and c by 0.15%, and the angles too.", "The r²SCAN gap changes by −106 meV when squeezed and by +114 meV when stretched, so dE/d ln V is 5.50 eV and dE/dP is −29.8 meV per GPa.", "The least direct gap changes by −105 meV when squeezed and by +109 meV when stretched, so its dE/d ln V is 5.35 eV and its dE/dP is −29.0 meV per GPa.", "The integral of the spin density's size, which is 0.11 μB per atom, changes by −0.28% when squeezed and by +0.28% when stretched, so d ln m/d ln V is 0.14. The net moment doesn't change.", "The remaining notes are on the crystal's structure and ground state.", "The crystal's relaxation began in space group R3 with 10 atoms in the primitive cell, and didn't keep that symmetry.", "The magnetic order is undecided, since the lowest states are too close to rank with confidence.", "Without a U, the gap in r²SCAN of a compound with moments on an open d shell can be several times too narrow."]}, "run_times": {"this_property": ["r²SCAN relaxation in a fixed cell, 11 runs (10 atoms, 432 k-points, spin-polarised): from 33 s (1 step) to 2.3 min (5 steps) on 16 vCPUs (Intel Xeon), summing to 18 min.", "r²SCAN single point with band energies, 3 runs (10 atoms, 432 k-points, bands at 158 k-points, spin-polarised): 23 to 44 s each on 16 vCPUs, summing to 93 s.", "Together these used 5.2 vCPU-hours."]}}